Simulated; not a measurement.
{"formula": "RhCuSn4", "space_group": "I4/mcm", "property": "plasma frequency and Fermi velocity", "method": {"name": "r²SCAN", "program": "The DFT code and BoltzTraP2 26.3.1", "known_error": "In our tests on 28 metals, its plasma frequencies missed the measured ones by 13% in the median and were mostly too high, most of all in the magnets Fe and FeSn, at 1.7 and 2.6 times the measured."}, "notes": ["BoltzTraP2 interpolated the bands from 1452 irreducible k-points. The sums over the Fermi surface are at 300 K, without spin–orbit coupling. The plasma frequency is Drude's, unscreened. All electrons are taken to have one mean free path λ, which isn't calculated. Correlations that make electrons heavier are left out.", "The remaining notes are on the crystal's structure and ground state.", "r²SCAN puts grey tin, the reference for Sn, about 0.1 eV per atom too far below white tin, the metal (against the real difference in Mehl et al., arXiv:2010.07168). So a metal's formation energy can be about 0.1 eV too high for each Sn atom, as our fit to measured intermetallics also finds, with a wide scatter. That changes its energy above the hull only where elemental Sn is a competing phase."], "values": {"plasma_frequency_eV": 2.87, "rms_fermi_velocity_1e5_m_per_s": 5.04, "resistivity_times_mean_free_path_1e-16_ohm_m2": 32.7, "lowest_plasma_frequency_eV": 2.6, "highest_plasma_frequency_eV": 3.34, "resistivity_times_mean_free_path_along_best_axis_1e-16_ohm_m2": 25.2, "resistivity_times_mean_free_path_along_worst_axis_1e-16_ohm_m2": 38.3}, "structure": {"cell": {"a": 6.607, "c": 11.2}, "sites": [["Rh", "4a", 0, 0, 0.25], ["Cu", "4c", 0, 0, 0], ["Sn", "16l", 0.1596, 0.6596, 0.133]], "relaxed_in": "r²SCAN", "starting_structure": "a calculated one from the Alexandria database"}, "ground_state": {"method": "r²SCAN", "program": "dft", "energy_above_hull_meV_per_atom": 79, "magnetic_order": "none"}, "notes_on_the_results": {"notes": ["The plasma frequency is 2.60 eV in the ab plane and 3.34 along c, with a root mean square of 2.87. On their own k-mesh, these sums have 0.25 states per eV and atom at the Fermi level.", "The resistivity times λ is 38.3 × 10⁻¹⁶ Ω m² in the ab plane and 25.2 along c, with a harmonic mean of 32.7."]}, "run_times": {"this_property": ["r²SCAN single point with band energies (12 atoms, 200 k-points, bands at 40 k-points): 42 s on 4 vCPUs (Intel Xeon).", "r²SCAN single point with band energies, 9 runs (12 atoms, 200 k-points): from 14 s (bands at 84 k-points) to 73 s (bands at 726 k-points) on 16 vCPUs, summing to 5.6 min.", "BoltzTraP2, band interpolation and Boltzmann transport, 5 runs (12 atoms): from 4 s (8 bands, 40 irreducible k-points) to 17 s (8 bands, 1,452 irreducible k-points) on 4 vCPUs (AMD EPYC), summing to 43 s.", "Together these used 95 vCPU-minutes."]}}